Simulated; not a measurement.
{"formula": "Sc2Zn2Ga", "space_group": "Cmmm", "property": "orbital make-up of the electronic states", "method": {"name": "r²SCAN, with Löwdin's projections of the states", "program": "our DFT code", "known_error": "In our tests on 61 crystals, our DFT code and VASP agreed within 0.05 eV on a centre and 1 point on a share nine times in ten, but another choice of orbitals often changes a share by 10 to 60% of itself, and typically moves a centre by 0.1 eV, or by 0.3 for an early metal's d and 0.7 for a metal's p."}, "notes": ["Our DFT code projects the states on free atoms' orbitals, made orthogonal by Löwdin's method, and our own script averages over energy, so counts and shares are approximate.", "A shell's centre is the mean energy of the middle 80% of its filled states, over all its element's atoms, and its marks are the means around their 10% and 90% points. Its count includes its share of the bonds, so a formally empty shell has one too.", "In our tests against measurement (in arXiv:1505.05245 and arXiv:2007.11150), r²SCAN put the d states of Zn and Cd 1.6 to 3.2 eV too high.", "Energies are from the Fermi level, and states are counted down to −17 eV. A shell may have gaps between its marks, so its centre is a mean and needn't be a level. Weight in a distant band can pull a mark far out, and the centre too.", "Densities of states are of both spins, and are converged to about 5%, except beside narrow peaks and in dips. Those at the Fermi level are averaged over about 0.1 eV, so beside a steep edge they take in its tail.", "The rest of the states lies in shells that aren't named, such as most elements' outer s, or in no orbital, as between the atoms. Most metals' empty p shells aren't projected on, so their neighbours' counts and shares take in part of that weight.", "The d shell of Sc is wide enough to take in part of the neighbours' states, so its weight in the filled states and at the Fermi level can be too high."], "structure": {"cell": {"a": 4.215, "b": 13.226, "c": 3.171}, "sites": [["Sc", "4i", 0, 0.115, 0], ["Zn", "4j", 0, 0.2987, 0.5], ["Ga", "2c", 0.5, 0, 0.5]], "relaxed_in": "r²SCAN", "starting_structure": "a guess, made by putting other elements into a known structure and scaling its cell"}, "values": {"filled_shells": {"Sc 3d": {"electrons_per_atom": 2.1, "centre_eV": -1.65, "lower_mark_eV": -5.4, "upper_mark_eV": -0.2}, "Zn 3d": {"electrons_per_atom": 9.9, "centre_eV": -7.46, "lower_mark_eV": -7.9, "upper_mark_eV": -7.0}, "Ga 4s": {"electrons_per_atom": 1.3, "centre_eV": -6.47, "lower_mark_eV": -8.4, "upper_mark_eV": -3.1}, "Ga 4p": {"electrons_per_atom": 2.8, "centre_eV": -2.44, "lower_mark_eV": -6.0, "upper_mark_eV": -0.7}}, "states_at_the_fermi_level_per_eV_per_atom": 0.7, "mean_states_per_eV_per_atom_in_ranges_from_the_fermi_level": {"−1.5 to 0 eV": 0.57, "−0.3 to 0 eV": 0.65, "0 to 0.3 eV": 0.83, "0 to 1.5 eV": 0.62}, "shares_at_the_fermi_level_percent": {"Sc 3d": 71, "Ga 4p": 9, "Zn 3d": 1, "Ga 4s": 1, "the rest": 19}, "states_at_the_fermi_level_per_eV_per_atom_of_its_element": {"Sc 3d": 1.24, "Zn 3d": 0.018, "Ga 4s": 0.019, "Ga 4p": 0.3}}, "ground_state": {"method": "r²SCAN", "program": "our DFT code", "energy_above_hull_meV_per_atom": 65, "magnetic_order": "none"}, "notes_on_the_results": {"notes": ["Within 1.5 eV of the Fermi level the density of states, per eV and atom and averaged over about 0.1 eV, is highest (0.89) at +0.25 eV. It stays above half of that from −1.93 to +0.53 eV, which reaches beyond those 1.5 eV. Within 1.5 eV of the Fermi level it is lowest (0.28) at +0.75 eV."]}, "run_times": {"this_property": ["Our DFT code, r²SCAN single point with density of states (5 atoms, 891 k-points, 5,376-point k-mesh for the density of states): 9 s on 16 vCPUs (AMD EPYC)."]}}